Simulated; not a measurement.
{"material": "Pnma GeSe(100) on P2₁/c La₂Si₂O₇(001)", "family": "junctions of semiconductors and insulators", "design": {"substrate": "La2Si2O7", "film": "GeSe", "fit": 1}, "method": "One abrupt interface between two stoichiometric slabs in vacuum, at 0 K, with the film strained to the substrate. Indices are on the axes of each space group's standard setting. Each crystal was relaxed beforehand in r²SCAN+rVV10 in VASP. The learned potential PET-MAD ranked its faces and endings, and with D3 chose the arrangement, and but for magnetic metals and some other magnets set the film's thinning and inner displacements and each slab's far face, which DFT holds as they are. r²SCAN+rVV10 in our DFT code (PAW, 480 eV, dipole correction) relaxed up to 6 Å on each side of the interface, and the same atoms of each slab alone, for up to three pairs of endings. The values are those of the pair with the highest work of separation less the cost of its two cuts, which is the potential's less what the bare slabs gain in DFT. Band edges are those of the unstrained bulk crystals in HSE06, plus any spin–orbit shift from r²SCAN in VASP, lined up by the atoms' potentials in each slab's middle, and followed to the interface along any field there.", "check_against_measurements": {"summary": "The valence offsets were compared with published measurements on 103 pairs, whatever face was measured, and the conduction offsets on 40, many of them derived from measured gaps. They were 0.91 and 0.93 eV off (root mean square). Half of the valence offsets were within 0.38 eV, but 19 missed by over 1 eV, and the worst by 3.9 eV. Sorted afterwards, those with a face that is said to be made neutral by a partly filled plane, or with a warning of a field, did no better than predicting no change, and those with a gap of over 6 eV were about 1.2 eV off. The work and the dipole are unchecked. About a fifth of the library was added after this comparison: most of its magnets, ordered alloys and semimetals, every crystal of over 24 atoms, and those with Pr, Nd or a noble gas.", "properties": {"valence offset": {"bar": "missed, with a mean error in a change of 0.92 eV, against a bar of 0.35 and 1.76 for predicting no change", "least_change_taken_as_resolved": "0.95 eV"}, "conduction offset": {"bar": "missed, with a mean error in a change of 0.70 eV, against a bar of 0.35 and 1.42 for predicting no change", "least_change_taken_as_resolved": "0.95 eV"}}}, "warnings": ["Only those faces of La₂Si₂O₇ that have small cells were tried, so it may have one of lower energy.", "Nothing tests how far the two crystals would react in time, or whether this interface could be grown. Other faces, endings or oxygen contents can give very different values."], "caution": "Some of these results are doubtful; see the notes after them.", "substrate": {"formula": "La2Si2O7", "space_group": "P2_1/c", "lattice_lengths_A": [5.424, 8.746, 14.177], "face": "(001)", "cells_in_the_ending": 1, "outer_planes_before_relaxing": "LaO, O at 0.4 Å, SiO at 1.2 Å, LaO₂ at 2.4 Å", "on_the_relaxed_bare_face": "each element's outermost atom lies at a depth of 0.0 Å for O, 0.5 Å for La and 1.0 Å for Si", "hse06_gap_eV": 6.95, "r2scan_rvv10_gap_without_spin_orbit_coupling_eV": 5.57, "spin_orbit_coupling_included": true, "bare_ionisation_energy_eV": 6.51, "bare_electron_affinity_eV": -0.44}, "film": {"formula": "GeSe", "space_group": "Pnma", "lattice_lengths_A": [10.904, 3.785, 4.571], "face": "(100)", "cells_in_the_ending": 1, "outer_planes_before_relaxing": "GeSe, GeSe at 2.6 Å", "on_the_relaxed_bare_face": "each element's outermost atom lies at a depth of 0.0 Å for Ge and 0.2 Å for Se", "note": "The lattice lengths are the unstrained crystal's, and the bare levels the strained film's.", "hse06_gap_eV": 1.33, "r2scan_rvv10_gap_without_spin_orbit_coupling_eV": 1.04, "spin_orbit_coupling_included": true, "bare_ionisation_energy_eV": 4.83, "bare_electron_affinity_eV": 3.5}, "fit": "6 cells of GeSe(100) on 2 of La₂Si₂O₇(001), with [001] along [010], in 94.9 Å² and 252 atoms; the film is strained by −4.3% and −4.5% in the plane and +1.5% along its normal", "values": {"valence_offset_eV": 3.05, "conduction_offset_eV": -2.56, "work_of_separation_J_per_m2": 0.63, "shortest_distance_across_A": 1.94, "interface_dipole_eV": 1.38, "alignment": "straddling (type I), with the lower conduction edge in GeSe and the higher valence edge in GeSe"}, "standard_errors": {}, "definitions": {"valence_offset_eV": "The film's valence edge less the substrate's.", "conduction_offset_eV": "The film's conduction edge less the substrate's.", "work_of_separation_J_per_m2": "The energy to part the interface into two relaxed slabs, with the film still strained.", "shortest_distance_across_A": "The shortest distance between an atom of the substrate and one of the film.", "interface_dipole_eV": "How far joining raises the film's levels against the substrate's, from where a common vacuum level puts them."}, "search": ["the learned potential PET-MAD, with D3's dispersion, relaxed 32 placings of 2 pairs of endings, and has a work of separation of 0.69 J/m² for this one", "La₂Si₂O₇ ends, before relaxing and in one cell of its face, in LaO, O at 0.4 Å, SiO at 1.2 Å, LaO₂ at 2.4 Å", "GeSe ends, before relaxing and in one cell of its face, in GeSe, GeSe at 2.6 Å"], "other_endings": ["in the same DFT with La₂Si₂O₇ ending in LaO₂, SiO at 0.9 Å, LaO₂ at 2.1 Å, O₂ at 2.4 Å, which ranks 0.03 J/m² behind: valence offset +3.25 eV, conduction offset −2.37 eV, dipole +0.08 eV and work of separation 0.46 J/m², with a bare ionisation energy of 8.00 eV for La₂Si₂O₇ and Ge–O nearest across (its joined cell's furthest atom, of O, moved 0.55 Å; less sure, for a rearranged bare slab)"], "bonding": "shortest distance across 1.94 Å (Ge–O, the film's atom first); contacts within 1.17 times their covalent radii and 0.7 Å of both atoms' shortest: Ge–O 2.1 per nm² at 1.94–1.98 Å, Se–La 3.2 per nm² at 3.09–3.35 Å, Ge–La 4.2 per nm² at 3.21–3.68 Å", "structure": {"cell_A": [[0.0, 8.746, 0.0], [-10.849, 0.0, 0.0], [0.0, 0.0, 61.44]], "symbols": "La O O Si O O La O O O Si Si O O O La O O Si La O O O O La Si O O La O O O Si Si O O O La O O Si La O O O O La Si O O La O O O Si Si O O O La O O Si O O La La O O Si O O La O O O Si Si O O O La O O Si La O O O O La Si O O La O O O Si Si O O O La O O Si La O O O O La Si O O La O O O Si Si O O O La O O Si O O La Ge Se Se Ge Ge Se Se Ge Ge Se Se Ge Ge Se Se Ge Ge Se Se Ge Ge Se Se Ge Ge Se Se Ge Ge Se Se Ge Ge Se Se Ge Ge Se Se Ge Ge Se Se Ge Ge Se Se Ge Ge Se Se Ge Ge Se Se Ge Ge Se Se Ge Ge Se Se Ge Ge Se Se Ge Ge Se Se Ge Ge Se Se Ge Ge Se Se Ge Ge Se Se Ge Ge Se Se Ge Ge Se Se Ge Ge Se Se Ge Ge Se Se Ge Ge Se Se Ge Ge Se Se Ge Ge Se Se Ge Ge Se Se Ge Ge Se Se Ge", "substrate_atoms": 132, "positions_from_the_learned_potential_A": [[-3.93, 5.6, 7.17], [-5.43, 4.09, 6.92], [-2.68, 3.84, 7.08], [-1.32, 4.25, 7.81], [-1.51, 5.89, 8.05], [-4.21, 6.73, 9.21], [-1.24, 7.78, 9.45], [-5.35, 1.0, 9.5], [-1.13, 3.49, 9.25], [-2.42, 1.15, 9.84], [-1.08, 2.06, 10.02], [-4.02, 6.58, 10.82], [-2.67, 7.33, 11.31], [-4.04, 5.04, 11.29], [-5.28, 7.41, 11.45], [-4.01, 0.99, 11.56], [-0.74, 2.29, 11.6], [-3.46, 2.87, 12.73], [-3.85, 4.43, 12.8], [-1.22, 7.08, 13.48], [-2.62, 5.11, 13.61], [-5.21, 4.67, 13.68], [-2.7, 0.29, 13.77], [-5.29, 0.74, 13.84], [-1.26, 2.7, 13.97], [-4.05, 0.06, 14.65], [-4.44, 7.25, 14.72], [-1.64, 6.43, 15.78], [-3.93, 5.32, 15.84], [-2.65, 3.1, 15.97], [-3.88, 0.69, 16.15], [-5.24, 3.02, 16.23], [-3.88, 2.23, 16.65], [-1.36, 6.52, 17.37], [-5.42, 5.73, 17.79], [-1.35, 8.06, 17.87], [-2.58, 5.65, 18.05], [-1.31, 3.43, 18.18], [-3.59, 2.32, 18.24], [-0.79, 1.5, 19.3], [-1.18, 8.68, 19.37], [-3.98, 6.04, 20.05], [-5.38, 8.01, 20.18], [-2.54, 8.45, 20.25], [-0.03, 4.08, 20.34], [-2.62, 3.64, 20.41], [-4.01, 1.67, 20.54], [-1.39, 4.32, 21.22], [-1.8, 5.86, 21.26], [-4.49, 6.52, 22.36], [-1.24, 7.74, 22.46], [-5.4, 1.36, 22.58], [-1.21, 3.71, 22.73], [-2.59, 1.42, 22.73], [-1.25, 2.17, 23.25], [-4.2, 6.71, 23.94], [-2.85, 7.57, 24.19], [-4.3, 5.25, 24.64], [-5.34, 7.76, 24.47], [-4.02, 0.97, 24.59], [-1.12, 2.03, 24.86], [-3.94, 2.95, 26.0], [-4.03, 4.59, 26.1], [-2.69, 5.1, 26.76], [-5.33, 4.86, 27.08], [-1.47, 3.23, 26.95], [-9.35, 5.6, 7.17], [-0.0, 4.09, 6.92], [-8.11, 3.84, 7.08], [-6.74, 4.25, 7.81], [-6.93, 5.89, 8.05], [-9.63, 6.73, 9.21], [-6.67, 7.78, 9.45], [-10.78, 1.0, 9.5], [-6.56, 3.49, 9.25], [-7.84, 1.15, 9.84], [-6.5, 2.06, 10.02], [-9.45, 6.58, 10.82], [-8.1, 7.33, 11.31], [-9.46, 5.04, 11.29], [-10.71, 7.41, 11.45], [-9.44, 0.99, 11.56], [-6.16, 2.29, 11.6], [-8.88, 2.87, 12.73], [-9.27, 4.43, 12.8], [-6.65, 7.08, 13.48], [-8.04, 5.11, 13.61], [-10.63, 4.67, 13.68], [-8.12, 0.29, 13.77], [-10.71, 0.74, 13.84], [-6.68, 2.7, 13.97], [-9.48, 0.06, 14.65], [-9.87, 7.25, 14.72], [-7.07, 6.43, 15.78], [-9.35, 5.32, 15.84], [-8.08, 3.1, 15.97], [-9.31, 0.69, 16.15], [-10.67, 3.02, 16.23], [-9.3, 2.23, 16.65], [-6.78, 6.52, 17.37], [-10.84, 5.73, 17.79], [-6.78, 8.06, 17.87], [-8.01, 5.65, 18.05], [-6.73, 3.43, 18.18], [-9.02, 2.32, 18.24], [-6.22, 1.5, 19.3], [-6.61, 8.68, 19.37], [-9.41, 6.04, 20.05], [-10.8, 8.01, 20.18], [-7.96, 8.45, 20.25], [-5.46, 4.08, 20.34], [-8.05, 3.64, 20.41], [-9.44, 1.67, 20.54], [-6.81, 4.33, 21.22], [-7.22, 5.87, 21.25], [-9.91, 6.47, 22.36], [-6.65, 7.79, 22.4], [-10.83, 1.33, 22.62], [-6.63, 3.73, 22.73], [-8.02, 1.45, 22.74], [-6.66, 2.19, 23.22], [-9.52, 6.67, 23.92], [-8.24, 7.67, 24.12], [-9.18, 5.23, 24.58], [-10.72, 7.62, 24.51], [-9.46, 0.92, 24.58], [-6.45, 2.0, 24.83], [-8.97, 2.88, 25.87], [-9.35, 4.47, 26.0], [-8.19, 4.93, 27.08], [-10.8, 4.74, 26.58], [-6.75, 2.99, 26.95], [-6.79, 8.14, 54.52], [-4.98, 6.41, 54.33], [-6.79, 8.58, 52.0], [-4.98, 1.57, 51.81], [-6.77, 6.88, 48.94], [-4.96, 8.61, 48.67], [-6.77, 2.05, 46.39], [-4.96, 0.32, 46.13], [-6.77, 8.15, 43.41], [-4.96, 6.43, 43.14], [-6.77, 8.62, 40.86], [-4.96, 1.59, 40.6], [-6.77, 6.88, 37.87], [-4.96, 8.61, 37.6], [-6.77, 2.05, 35.32], [-4.96, 0.32, 35.06], [-6.81, 7.94, 32.27], [-4.99, 6.31, 31.98], [-6.8, 8.49, 29.6], [-5.02, 1.46, 29.47], [-6.79, 3.77, 54.52], [-4.98, 2.03, 54.33], [-6.79, 4.21, 52.0], [-4.98, 5.94, 51.81], [-6.77, 2.51, 48.94], [-4.96, 4.23, 48.67], [-6.77, 6.42, 46.39], [-4.96, 4.69, 46.13], [-6.77, 3.78, 43.41], [-4.96, 2.06, 43.14], [-6.77, 4.24, 40.86], [-4.96, 5.97, 40.6], [-6.77, 2.51, 37.87], [-4.96, 4.23, 37.6], [-6.77, 6.42, 35.32], [-4.96, 4.69, 35.06], [-6.81, 3.72, 32.32], [-5.01, 1.98, 31.92], [-6.8, 4.27, 29.76], [-5.0, 5.78, 28.84], [-10.4, 8.14, 54.52], [-8.59, 6.41, 54.33], [-10.4, 8.58, 52.0], [-8.6, 1.57, 51.81], [-10.39, 6.88, 48.94], [-8.58, 8.61, 48.67], [-10.38, 2.05, 46.39], [-8.58, 0.32, 46.13], [-10.39, 8.15, 43.41], [-8.58, 6.43, 43.14], [-10.39, 8.62, 40.86], [-8.58, 1.59, 40.6], [-10.39, 6.88, 37.87], [-8.58, 8.61, 37.6], [-10.38, 2.05, 35.32], [-8.58, 0.32, 35.06], [-10.35, 8.0, 32.29], [-8.61, 6.3, 31.98], [-10.38, 8.53, 29.66], [-8.57, 1.47, 29.46], [-10.4, 3.77, 54.52], [-8.59, 2.03, 54.33], [-10.4, 4.21, 52.0], [-8.6, 5.94, 51.81], [-10.39, 2.51, 48.94], [-8.58, 4.23, 48.67], [-10.38, 6.42, 46.39], [-8.58, 4.69, 46.13], [-10.39, 3.78, 43.41], [-8.58, 2.06, 43.14], [-10.39, 4.24, 40.86], [-8.58, 5.97, 40.6], [-10.39, 2.51, 37.87], [-8.58, 4.23, 37.6], [-10.38, 6.42, 35.32], [-8.58, 4.69, 35.06], [-10.4, 3.74, 32.1], [-8.59, 1.98, 31.91], [-10.44, 4.13, 29.56], [-8.6, 5.78, 28.8], [-3.17, 8.14, 54.52], [-1.36, 6.41, 54.33], [-3.17, 8.58, 52.0], [-1.36, 1.57, 51.81], [-3.15, 6.88, 48.94], [-1.35, 8.61, 48.67], [-3.15, 2.05, 46.39], [-1.34, 0.32, 46.13], [-3.16, 8.15, 43.41], [-1.35, 6.43, 43.14], [-3.16, 8.62, 40.86], [-1.35, 1.59, 40.6], [-3.15, 6.88, 37.87], [-1.35, 8.61, 37.6], [-3.15, 2.05, 35.32], [-1.34, 0.32, 35.06], [-3.25, 7.99, 32.29], [-1.37, 6.32, 32.0], [-3.22, 8.51, 29.67], [-1.38, 1.41, 29.58], [-3.17, 3.77, 54.52], [-1.36, 2.03, 54.33], [-3.17, 4.21, 52.0], [-1.36, 5.94, 51.81], [-3.15, 2.51, 48.94], [-1.35, 4.23, 48.67], [-3.15, 6.42, 46.39], [-1.34, 4.69, 46.13], [-3.16, 3.78, 43.41], [-1.35, 2.06, 43.14], [-3.16, 4.24, 40.86], [-1.35, 5.97, 40.6], [-3.15, 2.51, 37.87], [-1.35, 4.23, 37.6], [-3.15, 6.42, 35.32], [-1.34, 4.69, 35.06], [-3.21, 3.73, 32.15], [-1.38, 1.98, 31.98], [-3.18, 4.16, 29.62], [-1.38, 5.96, 29.47]], "relaxed_positions_A": [[-3.93, 5.6, 7.17], [-5.43, 4.09, 6.92], [-2.68, 3.84, 7.08], [-1.32, 4.25, 7.81], [-1.51, 5.89, 8.05], [-4.21, 6.73, 9.21], [-1.24, 7.78, 9.45], [-5.35, 1.0, 9.5], [-1.13, 3.49, 9.25], [-2.42, 1.15, 9.84], [-1.08, 2.06, 10.02], [-4.02, 6.58, 10.82], [-2.67, 7.33, 11.31], [-4.04, 5.04, 11.29], [-5.28, 7.41, 11.45], [-4.01, 0.99, 11.56], [-0.74, 2.29, 11.6], [-3.46, 2.87, 12.73], [-3.85, 4.43, 12.8], [-1.22, 7.08, 13.48], [-2.62, 5.11, 13.61], [-5.21, 4.67, 13.68], [-2.7, 0.29, 13.77], [-5.29, 0.74, 13.84], [-1.26, 2.7, 13.97], [-4.05, 0.06, 14.65], [-4.44, 7.25, 14.72], [-1.64, 6.43, 15.78], [-3.93, 5.32, 15.84], [-2.65, 3.1, 15.97], [-3.88, 0.69, 16.15], [-5.24, 3.02, 16.23], [-3.88, 2.23, 16.65], [-1.36, 6.52, 17.37], [-5.42, 5.73, 17.79], [-1.35, 8.06, 17.87], [-2.58, 5.65, 18.05], [-1.31, 3.43, 18.18], [-3.59, 2.32, 18.24], [-0.79, 1.5, 19.3], [-1.18, 8.68, 19.37], [-3.98, 6.04, 20.05], [-5.38, 8.01, 20.18], [-2.54, 8.45, 20.25], [-0.03, 4.08, 20.34], [-2.62, 3.64, 20.41], [-4.01, 1.67, 20.54], [-1.39, 4.31, 21.22], [-1.8, 5.87, 21.27], [-4.51, 6.53, 22.36], [-1.23, 7.75, 22.45], [-5.39, 1.35, 22.6], [-1.21, 3.71, 22.74], [-2.6, 1.41, 22.75], [-1.25, 2.18, 23.25], [-4.2, 6.71, 23.94], [-2.84, 7.56, 24.19], [-4.29, 5.24, 24.64], [-5.33, 7.76, 24.49], [-4.01, 0.96, 24.6], [-1.14, 2.04, 24.87], [-3.97, 2.95, 26.02], [-4.04, 4.59, 26.09], [-2.7, 5.12, 26.78], [-5.34, 4.89, 27.07], [-1.45, 3.27, 26.94], [-9.35, 5.6, 7.17], [-0.0, 4.09, 6.92], [-8.11, 3.84, 7.08], [-6.74, 4.25, 7.81], [-6.93, 5.89, 8.05], [-9.63, 6.73, 9.21], [-6.67, 7.78, 9.45], [-10.78, 1.0, 9.5], [-6.56, 3.49, 9.25], [-7.84, 1.15, 9.84], [-6.5, 2.06, 10.02], [-9.45, 6.58, 10.82], [-8.1, 7.33, 11.31], [-9.46, 5.04, 11.29], [-10.71, 7.41, 11.45], [-9.44, 0.99, 11.56], [-6.16, 2.29, 11.6], [-8.88, 2.87, 12.73], [-9.27, 4.43, 12.8], [-6.65, 7.08, 13.48], [-8.04, 5.11, 13.61], [-10.63, 4.67, 13.68], [-8.12, 0.29, 13.77], [-10.71, 0.74, 13.84], [-6.68, 2.7, 13.97], [-9.48, 0.06, 14.65], [-9.87, 7.25, 14.72], [-7.07, 6.43, 15.78], [-9.35, 5.32, 15.84], [-8.08, 3.1, 15.97], [-9.31, 0.69, 16.15], [-10.67, 3.02, 16.23], [-9.3, 2.23, 16.65], [-6.78, 6.52, 17.37], [-10.84, 5.73, 17.79], [-6.78, 8.06, 17.87], [-8.01, 5.65, 18.05], [-6.73, 3.43, 18.18], [-9.02, 2.32, 18.24], [-6.22, 1.5, 19.3], [-6.61, 8.68, 19.37], [-9.41, 6.04, 20.05], [-10.8, 8.01, 20.18], [-7.96, 8.45, 20.25], [-5.46, 4.08, 20.34], [-8.05, 3.64, 20.41], [-9.44, 1.67, 20.54], [-6.81, 4.32, 21.22], [-7.22, 5.88, 21.26], [-9.91, 6.49, 22.36], [-6.65, 7.8, 22.4], [-10.83, 1.33, 22.64], [-6.64, 3.72, 22.74], [-8.02, 1.43, 22.74], [-6.66, 2.18, 23.22], [-9.52, 6.67, 23.92], [-8.23, 7.65, 24.14], [-9.2, 5.21, 24.58], [-10.71, 7.62, 24.52], [-9.46, 0.91, 24.6], [-6.49, 2.0, 24.84], [-9.03, 2.89, 25.91], [-9.37, 4.49, 26.01], [-8.18, 4.96, 27.06], [-10.79, 4.81, 26.63], [-6.75, 3.01, 26.93], [-6.82, 8.15, 54.45], [-5.01, 6.41, 54.25], [-6.82, 8.59, 51.93], [-5.01, 1.58, 51.73], [-6.8, 6.89, 48.86], [-4.99, 8.61, 48.6], [-6.8, 2.05, 46.32], [-4.99, 0.33, 46.05], [-6.81, 8.16, 43.33], [-5.0, 6.44, 43.07], [-6.81, 8.62, 40.79], [-5.0, 1.6, 40.52], [-6.8, 6.89, 37.79], [-4.99, 8.61, 37.53], [-6.8, 2.05, 35.25], [-4.99, 0.33, 34.98], [-6.8, 7.92, 32.27], [-4.98, 6.28, 32.01], [-6.8, 8.43, 29.64], [-5.04, 1.42, 29.47], [-6.82, 3.77, 54.45], [-5.01, 2.04, 54.25], [-6.82, 4.22, 51.93], [-5.01, 5.95, 51.73], [-6.8, 2.52, 48.86], [-4.99, 4.24, 48.6], [-6.8, 6.43, 46.32], [-4.99, 4.7, 46.05], [-6.81, 3.79, 43.33], [-5.0, 2.06, 43.07], [-6.81, 4.25, 40.79], [-5.0, 5.97, 40.52], [-6.8, 2.52, 37.79], [-4.99, 4.24, 37.53], [-6.8, 6.43, 35.25], [-4.99, 4.7, 34.98], [-6.8, 3.75, 32.28], [-5.02, 1.99, 31.91], [-6.8, 4.27, 29.75], [-4.99, 5.77, 28.81], [-10.43, 8.15, 54.45], [-8.63, 6.41, 54.25], [-10.44, 8.59, 51.93], [-8.63, 1.58, 51.73], [-10.42, 6.89, 48.86], [-8.61, 8.61, 48.6], [-10.42, 2.05, 46.32], [-8.61, 0.33, 46.05], [-10.42, 8.16, 43.33], [-8.61, 6.44, 43.07], [-10.42, 8.62, 40.79], [-8.61, 1.6, 40.52], [-10.42, 6.89, 37.79], [-8.61, 8.61, 37.53], [-10.42, 2.05, 35.25], [-8.61, 0.33, 34.98], [-10.35, 7.98, 32.25], [-8.62, 6.28, 32.02], [-10.38, 8.51, 29.62], [-8.56, 1.44, 29.46], [-10.43, 3.77, 54.45], [-8.63, 2.04, 54.25], [-10.44, 4.22, 51.93], [-8.63, 5.95, 51.73], [-10.42, 2.52, 48.86], [-8.61, 4.24, 48.6], [-10.42, 6.43, 46.32], [-8.61, 4.7, 46.05], [-10.42, 3.79, 43.33], [-8.61, 2.06, 43.07], [-10.42, 4.25, 40.79], [-8.61, 5.97, 40.52], [-10.42, 2.52, 37.79], [-8.61, 4.24, 37.53], [-10.42, 6.43, 35.25], [-8.61, 4.7, 34.98], [-10.39, 3.75, 32.1], [-8.59, 2.0, 31.9], [-10.43, 4.13, 29.58], [-8.6, 5.77, 28.78], [-3.2, 8.15, 54.45], [-1.39, 6.41, 54.25], [-3.2, 8.59, 51.93], [-1.4, 1.58, 51.73], [-3.19, 6.89, 48.86], [-1.38, 8.61, 48.6], [-3.19, 2.05, 46.32], [-1.38, 0.33, 46.05], [-3.19, 8.16, 43.33], [-1.38, 6.44, 43.07], [-3.19, 8.62, 40.79], [-1.38, 1.6, 40.52], [-3.19, 6.89, 37.79], [-1.38, 8.61, 37.53], [-3.19, 2.05, 35.25], [-1.38, 0.33, 34.98], [-3.25, 7.99, 32.25], [-1.37, 6.32, 31.98], [-3.21, 8.5, 29.62], [-1.38, 1.4, 29.55], [-3.2, 3.77, 54.45], [-1.39, 2.04, 54.25], [-3.2, 4.22, 51.93], [-1.4, 5.95, 51.73], [-3.19, 2.52, 48.86], [-1.38, 4.24, 48.6], [-3.19, 6.43, 46.32], [-1.38, 4.7, 46.05], [-3.19, 3.79, 43.33], [-1.38, 2.06, 43.07], [-3.19, 4.25, 40.79], [-1.38, 5.97, 40.52], [-3.19, 2.52, 37.79], [-1.38, 4.24, 37.53], [-3.19, 6.43, 35.25], [-1.38, 4.7, 34.98], [-3.21, 3.73, 32.15], [-1.37, 1.98, 31.95], [-3.17, 4.14, 29.63], [-1.38, 5.94, 29.46]], "largest_force_eV_per_A": 0.069}, "notes_on_the_results": {"warnings": ["The calculated cell of GeSe differs in shape from its measured one by over 5%, so the fit and the strains may not be the real crystal's."]}, "run_times": ["structure search with the learned potential PET-MAD and D3 (252 atoms): 720 s on 16 vCPUs (Intel Xeon).", "r²SCAN+rVV10 potentials and edges of a bulk crystal in our DFT code, 2 runs (8 to 44 atoms): 7 to 11 s each on 16 vCPUs (AMD EPYC).", "HSE06 band edges of a bulk crystal in our DFT code (44 atoms): 19 s on 60 vCPUs (AMD EPYC).", "HSE06 band edges of a bulk crystal in our DFT code (8 atoms): 10 s on 16 vCPUs (AMD EPYC).", "r²SCAN+rVV10 relaxation of a slab in our DFT code, 5 runs (120 to 252 atoms): 115 to 1,765 s each on 16 vCPUs (AMD EPYC).", "r²SCAN+rVV10 single point of a slab in our DFT code, 2 runs (252 atoms): 270 to 451 s each on 60 vCPUs (AMD EPYC, Intel Xeon).", "r²SCAN+rVV10 single point of a slab in our DFT code, 3 runs (120 to 132 atoms): 69 to 159 s each on 16 vCPUs (AMD EPYC)."]}